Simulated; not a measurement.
{"formula": "CsKPuF6", "space_group": "P-31c", "property": "relaxed structure and formation energy", "method": {"name": "r²SCAN+U (U = 1 eV on Pu)", "program": "dft", "known_error": "On 18 oxides and halides of Np and Pu in our tests, each left out of the fit of its elements' energies, it missed measured formation enthalpies by 0.04 eV per atom on average, but, partly against estimated enthalpies, it put some halides 0.05 to 0.27 too low."}, "notes": ["A learned potential took the relaxation's first steps, and DFT finished it. No distortion of lower symmetry was looked for, except any that an order of spins or orbitals brings, so the crystal may be unstable against one.", "The values with spin–orbit coupling rest on a further run, with no atom moved and the spins started along c. All the others leave it out.", "The hull is built from a list of measured and predicted phases of these elements, in the same method. Most of those were relaxed by a learned potential and then loosely by DFT, which in a few left the potential's cell as it was.", "The energies of the metals with a U, and of O₂, F₂ and Cl₂, each have a shift that is fitted to measured formation enthalpies.", "The density takes Pu's mass number as 244.", "The formation energy is relative to bcc Cs, bcc K, Pu's fitted energy and F₂'s fitted energy.", "Our list of phases has no other structure of this formula, so none was compared.", "The moments on plutonium are the spins alone, without the orbital moment, which opposes the spin and is usually as large or larger. The real moments on plutonium, and their order, may be quite different, or they may vanish.", "Plutonium has no stable isotope, so this crystal is radioactive.", "The formation energy isn't corrected for spin–orbit coupling.", "In our tests on NpO₂ and PuO₂, the gap in r²SCAN+U was 0.9 to 1.4 eV too narrow (against the measured gaps in McCleskey et al., J. Appl. Phys. 113, 013515, 2013).", "With spin–orbit coupling a gap in r²SCAN+U is usually too narrow, so it needn't be nearer the real one than the gap without.", "r²SCAN+U can choose the wrong magnetic order, or give one to a crystal that really has none."], "caution": "Some of these results are doubtful; see the notes after them.", "values": {"formation_energy_eV_per_atom": -3.508, "energy_above_hull_meV_per_atom": 69, "band_gap_eV": 2.27, "gap_is_direct": true, "least_direct_gap_eV": 2.27, "density_g_per_cm3": 4.0, "volume_Å3_per_atom": 24.46, "magnetic_order": "ferromagnetic", "kind_of_order_is_decided_in_this_method": false, "net_moment_μB_per_formula_unit": 4.0, "band_gap_with_spin_orbit_eV": 2.06, "dimensions_of_bonding": 3, "is_polar": false, "nearest_neighbours_Å": {"Pu–F": 2.16, "K–F": 2.66, "Cs–F": 3.03}, "neighbours": {"Cs": "6 F at 3.03 Å [CsF₆ octahedron]", "K": "6 F at 2.66 Å", "Pu": "6 F at 2.16 Å [PuF₆ octahedron, angles 83 to 94°]", "F": "1 Pu at 2.16 Å, 1 K at 2.66 Å and 1 Cs at 3.03 Å"}, "shortest_distances_of_other_pairs_Å": {"K–Pu": 3.85}, "lowest_mixture_of_other_formulas": [{"formula": "Cs3PuF7", "space_group": "Cm", "share_of_atoms": 0.407, "formation_energy_eV_per_atom": -3.447, "structure_is_by_analogy": true}, {"formula": "K7Pu6F31", "space_group": "R3", "share_of_atoms": 0.326, "formation_energy_eV_per_atom": -3.721, "structure_is_by_analogy": true}, {"formula": "K2PuF6", "space_group": "Immm", "share_of_atoms": 0.267, "formation_energy_eV_per_atom": -3.601, "structure_is_by_analogy": true}], "energy_above_that_mixture_meV_per_atom": 69}, "structure": {"cell": {"a": 6.672, "c": 11.419}, "sites": [["Cs", "2b", 0, 0, 0], ["K", "2c", "1/3", "2/3", 0.25], ["Pu", "2d", "2/3", "1/3", 0.25], ["F", "12i", 0.0532, 0.4002, 0.6482]], "relaxed_in": "r²SCAN+U (U = 1 eV on Pu)", "before_relaxation": {"source": "a calculated one from the Alexandria database", "space_group": "P-31c", "cell": {"a": 6.706, "c": 11.54}, "sites": [["Cs", "2b", 0, 0, 0], ["K", "2c", "1/3", "2/3", 0.25], ["Pu", "2d", "2/3", "1/3", 0.25], ["F", "12i", 0.0583, 0.4026, 0.6472]]}}, "notes_on_the_results": {"notes": ["The lowest orders that were compared lie within 1 meV per magnetic atom of each other, so in this method the crystal would order only below about 10 K, if at all, unless other pairs of spins couple more strongly.", "The magnetic order is undecided, since the lowest states are too close to rank with confidence.", "An order of the f orbitals strains the crystal by up to 1.4% and shifts atoms by up to 0.05 Å, which is averaged out in the structure that is given.", "Occupations of the f shells' natural orbitals, out of 1 for each spin, with U = 1 eV on Pu: Pu, majority 0.99 × 4, 0.14, 0.13, 0.08 and minority 0.11, 0.10, 0.09, 0.04 × 3, 0.00. These 5f orbitals are found without spin–orbit coupling, which would mix them, so the real states are combinations of them.", "The electrons with a U may settle in several states, and this is the lowest that a search found in this cell. The orbitals with a U have less symmetry than the starting structure, and the atoms were free to follow. An order of f orbitals can distort a crystal far more here than it really does.", "The band gap is direct, at Γ. Both edges of the gap belong to the majority spin. The conduction bands are as low at M, to within 0.01 eV."]}, "run_times": {"relaxation_and_ground_state": ["The learned potential PET-OMat, first guess at the structure, which DFT may not use (18 atoms): 8 s on 4 vCPUs (AMD EPYC).", "r²SCAN+U single point, 11 runs (18 atoms, spin-polarised): from 34 s (16 k-points, light settings) to 3.0 min (24 k-points) on 4 vCPUs (Intel Xeon), summing to 14 min.", "r²SCAN+U single point, 8 runs (36 atoms, spin-polarised, light settings): from 20 s (9 k-points) to 45 s (12 k-points) on 16 vCPUs, summing to 4.6 min.", "r²SCAN+U search for the lowest filling of the orbitals, 3 runs (18 atoms, 12 k-points, spin-polarised, light settings): 28 s to 6.6 min each on 4 vCPUs (Intel Xeon), summing to 13 min.", "r²SCAN+U relaxation, 5 runs (18 atoms, spin-polarised): from 2.9 min (32 k-points, 8 steps) to 4.0 min (108 k-points, 2 steps) on 16 vCPUs (Intel Xeon), summing to 17 min.", "r²SCAN+U single point with band energies, 3 runs (18 atoms, spin-polarised): from 31 s (18 k-points, bands at 15 k-points) to 95 s (108 k-points, bands at 54 k-points) on 16 vCPUs (Intel Xeon), summing to 3.2 min.", "r²SCAN+U+SOC single point with band energies, 2 runs (18 atoms, 18 k-points): 3.5 min (bands at 15 k-points) and 8.7 min (with a search for the band edges over many further k-points) on 16 vCPUs.", "Together these used 12 vCPU-hours."]}}